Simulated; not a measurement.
{"formula": "RbFe2AuCl8", "space_group": "P-1", "property": "magnetic ground state among collinear orders", "method": {"name": "r²SCAN+U+rVV10 (U = 2.5 eV on Fe)", "program": "dft", "known_error": "On oxides and halides with a U in our tests, it told rightly whether a magnet has a net moment or is an antiferromagnet in 158 of 184, missed measured ordered moments by 0.3 μB on average, and gave an order to 10 of 11 that really have none. Its competing phases and elements may have used any of our builds. Put on one zero, their energies agreed within 0.13 meV per atom in nine of ten, but about one magnetic run in fifty ended in another state."}, "notes": ["The moments are spins alone, and a site's is that within a sphere whose radius is about 0.4 of its atom's shortest bond.", "A label such as Cl2 counts that element's sites, in the structure's order.", "The values with spin–orbit coupling rest on a further run, with no atom moved and the spins started along c. All the others leave it out.", "In our tests on five chlorides and bromides, the gap in r²SCAN with a U was up to 1.5 eV too narrow.", "With spin–orbit coupling a gap in r²SCAN+U+rVV10 is usually too narrow, so it needn't be nearer the real one than the gap without."], "caution": "Some of these results are doubtful; see the notes after them.", "structure": {"cell": {"a": 6.853, "b": 6.913, "c": 8.385, "alpha": 68.11, "beta": 85.13, "gamma": 67}, "sites": [["Rb", "1a", 0, 0, 0], ["Fe", "2i", 0.2054, 0.5907, 0.6763], ["Au", "1f", 0.5, 0, 0.5], ["Cl", "2i", 0.0986, 0.2799, 0.2156], ["Cl", "2i", 0.1774, 0.6605, 0.4015], ["Cl", "2i", 0.3769, 0.2314, 0.8263], ["Cl", "2i", 0.3893, 0.7738, 0.7379]], "relaxed_in": "r²SCAN+U+rVV10 (U = 2.5 eV on Fe)", "starting_structure": "a calculated one from the Alexandria database"}, "values": {"magnetic_order": "antiferromagnetic", "kind_of_order_is_decided_in_this_method": true, "net_moment_μB_per_formula_unit": 0.0, "site_moments_μB": {"Fe": [3.87, -3.87], "Cl2": [0.15, -0.15], "Cl3": [0.15, -0.15], "Cl1": [0.16, -0.16], "Cl4": [0.09, -0.09]}, "with_spin_orbit": {"sizes_of_spin_moments_μB": {"Fe": 3.87, "Cl": 0.14}}, "without_it_on_the_same_k_points": {"sizes_of_spin_moments_μB": {"Fe": 3.87, "Cl": 0.14}}, "list_of_orders_from_another_structure_or_filling": [{"order": "the ground state's order (spins opposed in half of the Fe–Fe pairs at 4.93 Å, all at 5.02 Å and half at 6.17 Å)", "energy_meV_per_magnetic_atom": -14.1}, {"order": "spins opposed in none of the Fe–Fe pairs at 4.93 Å, all at 5.02 Å and none at 6.17 Å", "energy_meV_per_magnetic_atom": -7.4}, {"order": "spins opposed in all of the Fe–Fe pairs at 4.93 Å, all at 5.02 Å and all at 6.17 Å", "energy_meV_per_magnetic_atom": -5.3}, {"order": "spins opposed in all of the Fe–Fe pairs at 4.93 Å, none at 5.02 Å and none at 6.17 Å", "energy_meV_per_magnetic_atom": -5.2}, {"order": "parallel spins", "energy_meV_per_magnetic_atom": 0}]}, "ground_state": {"method": "r²SCAN+U+rVV10", "program": "dft", "energy_above_hull_meV_per_atom": 77}, "notes_on_the_results": {"notes": ["By their coarse meshes of k-points, the list's energies can be several meV off.", "The runs in the list of orders had another structure, spin state or filling of the orbitals than the ground state, so their energies don't measure the coupling of its spins.", "The crystal's relaxation began in space group C2/m with 12 atoms in the primitive cell, and didn't keep that symmetry.", "Spins are opposed in all of the Fe–Fe pairs at 4.84 Å and in half at 5.02 Å. The spins form alternating (−1 1 1) layers, 3.7 Å apart.", "This is the lowest state found from 18 collinear starts. The list's distances and energies, per Fe, are from rougher runs with fewer k-points, on one structure from earlier in the search, far from the final one. With the two compared states relaxed and with the full k-points, this state lies 9.4 meV per Fe below parallel spins. The list leaves out further states, from −3.6 up.", "Parallel spins gain 134 meV per Fe by a distortion that changes the crystal's symmetry, to which an opposed order led, and the comparison allows for that."]}}